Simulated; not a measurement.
{"formula": "Fr2GeSe4", "space_group": "C2/m", "property": "electric field gradients and quadrupole couplings", "method": {"name": "r²SCAN+rVV10", "program": "dft", "known_error": "In our tests on 74 crystals, 83 quadrupole couplings of various elements lay typically 10% from the measured ones, and within 25% four times in five, though small ones can be far off."}, "notes": ["The gradients are for atoms at rest. Vzz is the tensor's principal value of largest size. A coupling is the size of eQVzz/h, for the isotope's tabulated quadrupole moment Q (Stone, IAEA, INDC(NDS)-0833, 2021). A site's number counts its element's sites in the structure's order.", "We haven't compared a gradient at Fr1 and Fr2 with measurement, so the known error doesn't cover it.", "The values leave out spin–orbit coupling.", "The remaining notes are on the crystal's structure and ground state.", "Nearly all the compounds of Fr from which the hull is built are copies of like elements' compounds, so a missing competing phase is likelier than usual.", "The gap in r²SCAN+rVV10 is typically 20 to 30% too narrow, by our tests."], "caution": "Some of these results are doubtful; see the notes after them.", "values": {"sites": {"Fr1": {"Vzz_1e21_V_per_m2": 8.2, "asymmetry": 0.12}, "Fr2": {"Vzz_1e21_V_per_m2": 5.45, "asymmetry": 0.94}, "Ge": {"Vzz_1e21_V_per_m2": -8.42, "asymmetry": 0.31, "Vzz_axis": "at 25° to its shortest bond (to Se)", "isotope": "73Ge", "quadrupole_coupling_size_MHz": 39.9, "highest_NQR_line_MHz": 6.6}, "Se1": {"Vzz_1e21_V_per_m2": 36.9, "asymmetry": 0.09}, "Se2": {"Vzz_1e21_V_per_m2": 41.2, "asymmetry": 0.0}, "Se3": {"Vzz_1e21_V_per_m2": -48.8, "asymmetry": 0.99}}}, "structure": {"cell": {"a": 15.463, "b": 7.699, "c": 10.223, "beta": 121.67}, "sites": [["Fr", "4i", 0.0886, 0, 0.3558], ["Fr", "4i", 0.3402, 0, 0.2191], ["Ge", "4i", 0.343, 0, 0.8006], ["Se", "4i", 0.1852, 0, 0.7732], ["Se", "4i", 0.3734, 0, 0.6047], ["Se", "8j", 0.0852, 0.2512, 0.0307]], "relaxed_in": "r²SCAN+rVV10", "starting_structure": "a guess, made by putting other elements into another crystal's structure, with its cell estimated from like compounds, by learned potentials and a fit to DFT's volumes"}, "ground_state": {"method": "r²SCAN+rVV10", "program": "dft", "energy_above_hull_meV_per_atom": 0, "magnetic_order": "none"}, "notes_on_the_results": {"notes": ["By Löwdin's projections, Ge's p orbital along the axis of Vzz holds 0.79 electrons, and the two across it 0.75 each on average. These counts move charge from anions to cations, so they compare only between sites with like neighbours, and to about 0.03 electron. In our tests an imbalance of under 0.2 electron followed the gradient poorly.", "Where the asymmetry is near 1, Vzz's sign and axis say little."]}, "run_times": {"this_property": ["r²SCAN+rVV10 single point with electric field gradients (14 atoms, 100 k-points): 29 s on 16 vCPUs (Intel Xeon).", "r²SCAN+rVV10 single point (14 atoms, 100 k-points): 43 s on 16 vCPUs (Intel Xeon).", "Together these used 19 vCPU-minutes."]}}